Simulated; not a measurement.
{"formula": "LiBa2OsO6", "space_group": "Fm-3m", "property": "magnetic moments under pressure", "method": {"name": "r²SCAN, from cells of slightly less and more volume with the shape and atoms relaxed, at 0 K", "program": "dft", "known_error": "In our tests of r²SCAN on three strongly magnetic metals, the net moment's fall with pressure was within 12% of the measured one in two of them, but three times too small in YFe₂, and in 29 crystals whose d ln m/d ln V was 1 or more, another meta-GGA found no magnetic order in half, and typically differed by a factor of two in the rest."}, "notes": ["The values leave out spin–orbit coupling.", "The remaining notes are on the crystal's structure and ground state.", "Without a U, r²SCAN can turn an insulating oxide or halide with moments into a metal.", "The magnetic orders were compared without spin–orbit coupling, which is strong on Os, and can change which is lowest.", "r²SCAN can give a metal moments that are too large, or that the real one lacks, and can choose the wrong order."], "values": {"log_moment_slope_with_log_volume": 0.2, "hydrostatic_bulk_modulus_GPa": 94.7}, "structure": {"cell": {"a": 8.099}, "sites": [["Li", "4a", 0, 0, 0], ["Ba", "8c", 0.25, 0.25, 0.25], ["Os", "4b", 0.5, 0.5, 0.5], ["O", "24e", 0.2669, 0, 0]], "relaxed_in": "r²SCAN", "starting_structure": "a measured one from the Crystallography Open Database"}, "ground_state": {"method": "r²SCAN", "program": "dft", "energy_above_hull_meV_per_atom": 0, "magnetic_order": "ferromagnetic"}, "notes_on_the_results": {"notes": ["With 2% less and more volume (steps of 0.02 in ln V), and the shape and atoms relaxed, in the same magnetic order, the pressure changes by +1.99 and −1.80 GPa, which is a bulk modulus of 94.7 GPa.", "The integral of the spin density's size, which is 0.10 μB per atom, changes by −0.53% when squeezed and by +0.29% when stretched, so d ln m/d ln V is 0.20. The net moment changes by −0.005 and +0.002 μB per formula unit."]}, "run_times": {"this_property": ["r²SCAN relaxation in a fixed cell, 3 runs (10 atoms, 9×9×9 k-mesh, spin-polarised): from 8 s (1 step) to 18 s (3 steps) on 16 vCPUs (AMD EPYC), summing to 38 s."]}}